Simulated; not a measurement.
{"step": "Mo(PhEt)2* → Mo(PhEt)* + PhEt*", "covered_by": "O*, 13 in the cell, or 7.8 a nm²", "abbreviations": {"PhEt": "ethylbenzene, C8H10"}, "face": "Mo(321)", "about": "Part of a network of reactions for the thermal atomic layer deposition of Mo on itself. The slab was cut from the crystal at rev-vdW-DF2's lattice (a = 3.149 Å), and is 8.2 Å thick, with its lowest 45% of atoms held. It has narrow (110) terraces, between close-packed steps. In rev-vdW-DF2's tests of this slab with Cl, CO and an adatom, a finer k-mesh than the energies' moved an energy of adsorption by up to 0.02 eV (0.9%), a wider cell (where the site was the same) by 0.010 eV (0.5%), and more held layers by 0.007 eV (0.4%), where the percentages are of those energies' mean size.", "method": "Plane-wave PAW DFT in our DFT code. rev-vdW-DF2 made the structures and vibrations, from starts that learned potentials proposed, and r²SCAN+rVV10, optB88-vdW and RPBE are single points on those structures. optB88-vdW is close kin to rev-vdW-DF2, so their agreement shows little. RPBE has no dispersion, so it binds large fragments too weakly, to the slab and to each other. A star marks what is adsorbed. Energies are electronic, with no zero-point energy unless they say so. PET-MAD ran with D3 dispersion. The slab is Mo99, with its lowest 45 atoms held, in a cell of 1.67 nm² by 27.5 Å, with a dipole correction. Its k-mesh is 2×2 shifted for structures and 2×2 shifted for energies, which are extrapolated from a Gaussian smearing of 0.2 eV. Each energy had a search for lower electronic states. rev-vdW-DF2's also tested for a magnet, and the other methods have spin only where it found one. In a bond or a structure the slab's atoms are marked (s) and the layer's (l), and z is from the slab's highest atom under the layer alone. Atoms count as bonded within 1.22 times the sum of their covalent radii plus 0.1 Å, and hollows of different stacking aren't told apart. Wavenumbers are with the slab held still, so by the reduced mass the stretch of a bond to one of its atoms is too low, by up to about half where that atom is much the lighter. The layer is held still too, so the stretch of a heavy atom's bond to one of its light atoms can be several times too low. The layer's copies are spectators, and whatever the equation names is added to them. Every structure has that same count, which stay whole on the slab but are arranged anew, and its energy is taken against the layer alone, as its own search arranged it, which needn't be the lowest way. What is added can squeeze the spectators into the rest of a small cell, which can cost more than on a wide face at this coverage. Only a metal atom that is added, bare or in a complex, may bond to spectators, and not if one of its ligands is their like. Any other bond to one counts as another species, and so as another step. Whether such a layer would form, or last at a process's temperature, isn't tested here. Each reactant and product is at its lowest found, in a cell of its own with the whole layer. But Mo(PhEt)2* was sought by landing the free molecule, so a lower form may lie behind a barrier. A path may pass through such a form, and the values still count from the given one.", "the_layer_alone_in_rev-vdW-DF2": {"copies_by_their_bonds": {"O to 3 Mo": 13}}, "search": "The learned potential PET-MAD began 32 scans, tried tops in 208 further arrangements of the spectators, and refined the lowest. DFT tried 3 of its lowest paths, and a lower one may exist. Moves between sites, of the spectators too, are taken to be faster than the step.", "known_errors": ["Against 15 barriers of small molecules on Ru, Rh, Ir and NiAl, derived from measurements (three are those of functionals that match molecular beams, one of them RPBE), the mean absolute error was 0.41 eV (46% of the mean size) in rev-vdW-DF2, 0.50 (55%) in r²SCAN+rVV10, 0.35 (39%) in optB88-vdW and 0.16 (18%) in RPBE. On average rev-vdW-DF2 put the 7 from the gas 0.56 eV (77%) too low, the 5 splittings on the surface 0.29 eV (31%) too low and the 3 recombinations 0.28 eV (22%) too high. In rev-vdW-DF2, 29 differences between them of over 0.2 eV (0.87 on average) were 58% off, and 86% had the right sign. So rev-vdW-DF2 missed our pass mark (0.2 eV and 25%, with differences under 50% off and 85% right in sign). RPBE met it. Trends between faces are barely tested. No measured case had a halogen, a precursor or a large ligand, or was on Mo or a silicide.", "In all 26 whole reactions that were checked against tabulated enthalpies (of metal halides, carbonyls and RuO₄), all four methods put the way from the gaseous precursor to the film too far uphill, by a mean 1.6 to 1.9 eV a molecule (47% to 57% of the mean size). Their spread doesn't show this error, and how it's shared among the steps is unknown.", "That check is of clean faces. Among spectators only two values were checked, water's binding among O on Ru and CO's barrier to burning among O on Rh (with 0.44 of a layer, against the measured 0.5), and the mean absolute error was 0.18 eV (20% of the mean size) in rev-vdW-DF2, 0.33 (37%) in r²SCAN+rVV10, 0.18 (21%) in optB88-vdW and 0.27 (30%) in RPBE. These are too few for a pass.", "A lower arrangement may exist. A fragment that is no step's reactant has seldom had such a start.", "Of 161 random states and tops on covered faces, a search twice as long from another seed found one lower by over 0.1 eV for 29 (18%), by 1.12 eV at most, and only a higher one for 25. It found one for 1 of the 2 that had none.", "In 14 random cases with no spin in the narrower cells, VASP's r²SCAN+rVV10 gave the saddles' heights over their two ends within 0.008 eV of this program's on average (1.0% of their mean size), and 0.04 eV at worst."], "outcome": "The top is a saddle that was converged on DFT's forces, with a negative curvature along its mode. DFT relaxations from its two sides gave the structures before and after it. Those could stop at 0.05 eV/Å, so either may be a shelf and no true minimum. The Mo–C distance is already 2.89 Å in the minimum before this saddle, which is past what counts as a bond. ", "entrance": "PET-MAD pressed the molecule through the layer onto the slab and lifted it off in several ways, and DFT relaxed only the highest point of the lowest one or two, with the height of its centre held and springs that keep its bonds from stretching far, which can raise it. A point whose layer then moved by over 0.8 Å is passed over, so the easiest way in may be lower. It lay 2.9 Å from the slab, and at -0.56 eV against the free molecule in rev-vdW-DF2. So no clear barrier over the gas was seen, but the potential may hide one further in.", "in_rev-vdW-DF2": {"apart": {"Mo(PhEt)2*": "Mo to 6 Mo; C to 1 Mo (×4); C to 2 Mo (×2)"}, "along_the_path": {"before": {"eV_against_the_top_on_the_structures_mesh": -0.13, "parting_Mo1–C16_Å": 2.89, "bonded": "Mo to 6 Mo; C to 1 Mo (×2); C to 2 Mo (×3); C to 3 Mo"}, "top": {"eV_against_the_top_on_the_structures_mesh": 0.0, "parting_Mo1–C16_Å": 3.28, "bonded": "Mo to 6 Mo; C to 1 Mo (×3); C to 2 Mo (×3)"}, "after": {"eV_against_the_top_on_the_structures_mesh": -0.54, "parting_Mo1–C16_Å": 3.74, "bonded": "Mo to 6 Mo; C to 1 Mo (×2); C to 2 Mo (×3)"}}, "at_the_top": {"bonds_to_the_slab_Å": {"Mo1–Mo(s)": [2.53, 2.71, 2.75, 3.0, 3.22, 3.3], "C9–Mo(s)": [2.3], "C10–Mo(s)": [2.45], "C12–Mo(s)": [2.45, 2.6], "C14–Mo(s)": [2.45, 2.46], "C16–Mo(s)": [2.25], "C18–Mo(s)": [2.33, 2.56]}, "own_bonds_Å": {"C2–C6": 1.54, "C6–C9": 1.51, "C9–C10": 1.44, "C10–C12": 1.44, "C12–C14": 1.46, "C14–C16": 1.44, "C9–C18": 1.44, "C16–C18": 1.46, "C20–C24": 1.53, "Mo1–C27": 2.59, "C24–C27": 1.51, "Mo1–C28": 2.46, "C27–C28": 1.43, "Mo1–C30": 2.47, "C28–C30": 1.41, "Mo1–C32": 2.43, "C30–C32": 1.41, "Mo1–C34": 2.4, "C32–C34": 1.42, "Mo1–C36": 2.55, "C27–C36": 1.41, "C34–C36": 1.42}, "bader_charge_e": -0.62, "bader_charges_e": {"Mo1": 0.36, "C2": 0.03, "C6": 0.06, "C9": -0.12, "C10": -0.16, "C12": -0.18, "C14": -0.24, "C16": -0.2, "C18": -0.25, "C20": 0.03, "C24": 0.06, "C27": -0.06, "C28": -0.12, "C30": -0.09, "C32": -0.12, "C34": -0.12, "C36": -0.1}, "work_function_eV": {"the_layer_alone": 4.84, "with_it": 3.91}, "wavenumbers_cm-1": "30i 33 57 67 72 89 96 114 123 126 143 165 178 189 208 216 219 237 239 254 299 325 338 361 369 384 415 466 472 508 521 563 588 600 638 685 721 743 758 768 780 796 820 831 850 873 900 903 918 933 939 950 954 968 978 985 1013 1034 1045 1048 1066 1073 1106 1113 1133 1143 1181 1210 1223 1256 1271 1301 1302 1308 1331 1350 1356 1364 1366 1376 1387 1412 1419 1432 1433 1444 1446 1450 1453 1473 1507 2859 2912 2927 2934 2946 2963 2971 2980 3001 3005 3013 3013 3024 3068 3076 3078 3096 3102 3110 3131", "to_the_nearest_spectators_Å": ["H15–O(l) 1.94", "H33–O(l) 2.31", "H29–O(l) 2.53"], "structure_Å": "Mo1 0.00 0.00 0.88; C2 -5.25 3.50 4.40; H3 -4.16 3.45 4.59; H4 -5.71 2.61 4.88; H5 -5.63 4.39 4.90; C6 -5.55 3.54 2.90; H7 -6.63 3.63 2.73; H8 -5.09 4.44 2.45; C9 -5.04 2.31 2.19; C10 -5.85 1.12 2.11; H11 -6.80 1.13 2.66; C12 -5.36 -0.13 1.61; H13 -5.87 -1.05 1.93; C14 -3.93 -0.24 1.31; H15 -3.49 -1.22 1.48; C16 -3.08 0.90 1.56; H17 -2.13 0.69 2.03; C18 -3.66 2.22 1.79; H19 -3.00 3.00 2.21; C20 0.43 3.79 4.16; H21 0.62 3.25 5.10; H22 -0.04 4.75 4.41; H23 1.39 4.00 3.68; C24 -0.48 2.97 3.23; H25 -0.64 3.54 2.30; H26 -1.47 2.84 3.70; C27 0.09 1.62 2.90; C28 1.35 1.53 2.24; H29 1.87 2.44 1.93; C30 2.04 0.30 2.23; H31 3.11 0.30 1.96; C32 1.41 -0.89 2.64; H33 1.96 -1.83 2.65; C34 0.08 -0.83 3.13; H35 -0.41 -1.74 3.47; C36 -0.52 0.43 3.34; H37 -1.47 0.48 3.86; Mo(s) -0.84 -0.81 -1.57; Mo(s) 1.57 0.52 -1.62; Mo(s) -2.82 0.72 -0.67; Mo(s) -0.47 2.14 -0.79; Mo(s) 1.60 -1.72 -0.06; Mo(s) -0.79 -3.01 0.05; Mo(s) -4.99 2.54 -0.10; Mo(s) -7.20 0.87 0.09; Mo(s) -5.15 -0.44 -0.81; Mo(s) -2.58 3.60 -0.08; O(l) -2.73 -2.65 0.41; O(l) 3.35 -2.15 0.83; O(l) 1.43 4.70 0.87"}}, "notes": ["Mo(PhEt)2* is bound differently on the clean face (Mo to 6 Mo; C to 1 Mo (×4); C to 2 Mo (×5); H to 1 Mo), so the two faces' values are of unlike states.", "Where a top lies below the reactants or the products, the barrier is only the rise to the higher of those.", "In RPBE the reactant lies above the free molecule at this structure, so barriers and rates from that state mean little there."], "doubts": ["Some of these results are doubtful; see the notes after them."], "notes_on_the_results": {"doubts": ["Mo(PhEt)2* has a pose 0.37 eV lower in rev-vdW-DF2 that counts as broken, though its Mo–C distance is only 2.87 Å, so its energy depends on where a bond is taken to end.", "Mo(PhEt)2* has a ring that lies on the surface, and holds its Mo by only one carbon, so it's well on the way to splitting.", "In rev-vdW-DF2 2 of 4 starts of Mo(PhEt)2* didn't stay as they were. The lowest of those became Mo(PhEt)* + PhEt*, 0.37 eV below the given state, which may be short-lived.", "Mo(PhEt)2* on the clean face has a ring that lies on the slab, and holds its Mo by only one carbon, so it's well on the way to splitting."]}, "run_times": ["a search for a fragment's layers with the learned potential PET-MAD (139 atoms): 3,742 s on 16 vCPUs (AMD EPYC).", "anneals by molecular dynamics, and relaxations with a learned potential, and not DFT (112 atoms): 107 s on one shared H100.", "relaxations with a learned potential, and not DFT (112 atoms): 1 s on one shared H100.", "rev-vdW-DF2 relaxation of a slab in our DFT code, 4 runs (112 atoms): 113 to 196 s each on 16 vCPUs (AMD EPYC).", "rev-vdW-DF2 single point on a slab in our DFT code, with a search for lower electronic states, 4 runs (112 to 149 atoms): 52 to 1,350 s each on 16 vCPUs (AMD EPYC, Intel Xeon).", "a search for a fragment's poses with the learned potential PET-MAD (136 atoms): 2,212 s on 16 vCPUs (Intel Xeon).", "a search for a step's saddles with the learned potential PET-MAD, 2 runs (136 to 149 atoms): 2,156 to 6,570 s each on 16 vCPUs (AMD EPYC, Intel Xeon).", "a search for a fragment's poses among spectators with the learned potential PET-MAD (149 atoms): 2,863 s on 16 vCPUs (Intel Xeon).", "rev-vdW-DF2 search for a saddle and its ends in our DFT code, with the learned potential PET-MAD choosing the steps, 4 runs (149 atoms): 619 to 3,733 s each on 16 vCPUs (AMD EPYC, Intel Xeon).", "r²SCAN+rVV10 single point on a slab in our DFT code, with a search for lower electronic states, 2 runs (112 to 149 atoms): 417 to 427 s each on 16 vCPUs (AMD EPYC, Intel Xeon).", "optB88-vdW single point on a slab in our DFT code, with a search for lower electronic states, 2 runs (112 to 149 atoms): 109 to 129 s each on 16 vCPUs (Intel Xeon).", "RPBE single point on a slab in our DFT code, with a search for lower electronic states, 2 runs (112 to 149 atoms): 57 to 309 s each on 16 vCPUs (AMD EPYC, Intel Xeon).", "rev-vdW-DF2 force constants of an adsorbate by finite differences in our DFT code, 7 runs (149 atoms): 1,436 to 5,222 s each on 16 vCPUs (AMD EPYC, Intel Xeon)."]}